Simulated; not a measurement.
{"formula": "CsGa(SeO3)2", "space_group": "C2/m", "property": "band gap under pressure", "method": {"name": "r²SCAN, from cells of slightly less and more volume with the shape and atoms relaxed, at 0 K", "program": "dft", "known_error": "In our tests of r²SCAN on nine mostly stiff crystals without moments, the gap's dE/d ln V was on average 1.0 eV from the measured one and its dE/dP 7 meV per GPa, though a soft crystal's error per GPa can be many times that."}, "notes": ["The remaining notes are on the crystal's structure and ground state.", "The gap in r²SCAN is typically 20 to 30% too narrow, by our tests."], "caution": "Some of these results are doubtful; see the notes after them.", "structure": {"cell": {"a": 13.901, "b": 5.495, "c": 18.398, "beta": 107.7}, "sites": [["Cs", "2a", 0, 0, 0], ["Cs", "2d", 0, 0.5, 0.5], ["Cs", "4i", 0.0495, 0, 0.7073], ["Ga", "4i", 0.299, 0, 0.6347], ["Ga", "4i", 0.3433, 0, 0.1279], ["Se", "4i", 0.2061, 0, 0.4543], ["Se", "4i", 0.2359, 0, 0.9445], ["Se", "4i", 0.2418, 0, 0.2666], ["Se", "4i", 0.4454, 0, 0.8196], ["O", "4i", 0.1799, 0, 0.5396], ["O", "4i", 0.346, 0, 0.018], ["O", "4i", 0.3449, 0, 0.2355], ["O", "4i", 0.4207, 0, 0.7229], ["O", "8j", 0.0344, 0.2763, 0.8479], ["O", "8j", 0.1332, 0.242, 0.4109], ["O", "8j", 0.2258, 0.2595, 0.6721], ["O", "8j", 0.2429, 0.26, 0.1076]], "relaxed_in": "r²SCAN", "starting_structure": "a measured one from the Crystallography Open Database"}, "values": {"gap_slope_with_pressure_meV_per_GPa": null, "gap_slope_with_log_volume_eV": null, "least_direct_gap_slope_with_log_volume_eV": -4.5, "hydrostatic_bulk_modulus_GPa": 37.3}, "ground_state": {"method": "r²SCAN", "program": "dft", "energy_above_hull_meV_per_atom": 0, "band_gap_eV": 4.71, "magnetic_order": "none"}, "notes_on_the_results": {"notes": ["With 2% less and more volume (steps of 0.02 in ln V), and the shape and atoms relaxed, the pressure changes by +0.79 and −0.70 GPa, which is a bulk modulus of 37.3 GPa. Each 1% of volume changes a by 0.67%, b by 0.15% and c by 0.25%, and the angles too.", "The r²SCAN gap changes by +60 meV when squeezed and by −90 meV when stretched. Those make no single slope, as the bottom of the conduction bands moves to another k-point when squeezed. The squeezed side alone gives a dE/d ln V of −2.98 eV and the stretched side −4.52, and neither counts as a result.", "The least direct gap changes by +91 meV when squeezed and by −89 meV when stretched, so its dE/d ln V is −4.50 eV and its dE/dP is 120.5 meV per GPa.", "Its elastic constants didn't settle whether the structure is mechanically stable, and these results are for it with its symmetry kept."]}, "run_times": {"this_property": ["r²SCAN relaxation in a fixed cell, 7 runs (40 atoms, 80 k-points): from 43 s (3 steps) to 73 s (6 steps) on 16 vCPUs, summing to 7.0 min.", "r²SCAN single point with band energies, 3 runs (40 atoms, 15 k-points): from 14 s to 16 s (both of those: bands at 27 k-points) on 16 vCPUs, summing to 46 s.", "Together these used 2.1 vCPU-hours."]}}